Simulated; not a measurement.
{"material": "Au₅Sn on GaAs(001)", "family": "metallic compounds on III–V and II–VI semiconductors", "design": {"semiconductor": "GaAs", "face": "(001)", "contact": "Au5Sn"}, "name": "Au₅Sn on GaAs(001)", "semiconductor": "GaAs", "semiconductor_face": "(001)", "contact": "Au5Sn", "contact_structure": "relaxed from COD 1510571", "contact_space_group": "R32", "spin": "none, so any magnetic order is left out", "terminating_element": null, "segregated_element": null, "method": "Periodic cells of alternating semiconductor and contact, each with two interfaces and its own orientation of the contact, which takes the strain. The learned potential PET-MAD chose each cell's endings and arrangement. Our DFT code then relaxed all but the semiconductor's middle in r²SCAN (PAW, 480 eV). A barrier joins r²SCAN's Fermi level to the bulk's HSE06 band edges through the electrostatic potential in that middle, with spin–orbit coupling in the valence edge. It and the interface energy are means of the cell's two interfaces. The interface energy is against the bulk semiconductor and the strained contact, whose strain energy is the learned potential's, at the chemical potentials given, which are in the middle of any range that is left free, and against the pure element for any added atoms. That with no reservoir has each cell at the potentials that favour it least, of those that the two crystals allow. A relaxation has settled once its forces are under 0.12 eV/Å and the next step promises under 0.03 eV, or once they are under 0.35 eV/Å and two steps have gained under 0.03 eV.", "check_against_measurements": {"summary": "This method failed its comparison with measurements on such contacts. Against 47 published barriers of cleanly laid contacts on III–V crystals, nearly all pure metals and two on an antimony-covered face, it was 0.30 eV off (root mean square), and 0.19 eV too low on average. The difference between two contacts on one crystal was 0.22 eV off, which is worse than the 0.17 eV of predicting none, though the difference between two semiconductors under one metal did beat that. These compounds, the ordered alloys and interface energies are unchecked. So these values are this method's, and aren't known to be a real contact's.", "properties": {}}, "notes": ["arsenic's chemical potential is against its layers as r²SCAN relaxed them, which lie much further apart than in grey arsenic", "every interface is clean and at 0 K; the search lets the outer 3 to 4 Å of each crystal mix, which for a reactive metal can take up most or all of the contact, as that may be only 11 Å thick", "the search is short and can miss the lowest arrangement, and the barriers have no image lowering or band bending", "the k-mesh is shifted to leave out the zone's centre, so states at a band's very edge aren't sampled; a negative barrier means that the Fermi level lies in the band, and its size is rough", "VASP supplied the band edges' small steps from the k-mesh to the true extrema, and the spin–orbit shift"], "electron_barrier_eV": 0.79, "hole_barrier_eV": 0.44, "hse06_band_gap_eV": 1.23, "interface_energy_J_per_m2": 0.42, "interface_energy_with_no_reservoir_J_per_m2": 0.58, "values_are": "means over the cells", "cells_without_a_result": 0, "barrier_standard_error_eV": 0.1, "barrier_standard_error_is": "from the 0.14 eV by which such a contact's cells usually scatter", "chemical_potentials_against_the_elements_eV": {"Ga": -0.45, "As": -0.45, "Au": -0.02, "Sn": -0.09}, "cells": [{"contact_face": "(11-23)", "contact_strains_percent": [2.7, -3.5], "area_angstrom2": 48.2, "formula": "As21Au28Ga23Sn7", "electron_barrier_eV": 0.79, "hole_barrier_eV": 0.44, "interface_energy_J_per_m2": 0.39, "k_mesh": [6, 4, 1], "largest_force_eV_per_angstrom": 0.039, "relaxation_settled": true, "thickest_mixed_layer_angstrom": 0.0, "contact_atoms": 35, "contact_atoms_over_3.6_angstrom_from_the_semiconductors": 24, "structure_from_the_learned_potential": {"lattice_angstrom": [[-4.01, 4.01, 0.0], [-4.01, -8.019, 0.0], [0.109, -3.065, 35.454]], "species": ["Au", "Au", "Au", "Sn", "Au", "Au", "Sn", "Au", "Au", "Au", "Au", "Au", "Ga", "Ga", "Ga", "As", "As", "As", "Ga", "Ga", "Ga", "As", "As", "As", "Ga", "Ga", "Ga", "As", "As", "As", "Ga", "Ga", "Ga", "As", "As", "As", "Ga", "Ga", "Ga", "As", "As", "As", "Ga", "Ga", "Ga", "As", "As", "As", "Ga", "Ga", "Ga", "As", "As", "As", "Ga", "Ga", "Sn", "Au", "Au", "Au", "Sn", "Au", "Sn", "Au", "Au", "Au", "Au", "Au", "Sn", "Au", "Au", "Au", "Au", "Au", "Sn", "Au", "Au", "Au", "Au"], "cartesian_positions_angstrom": [[-6.673, -5.138, -14.646], [-1.222, -2.346, -14.595], [-3.999, -3.762, -14.422], [-1.04, 0.533, -14.355], [-6.485, -2.245, -14.217], [-3.8, -0.863, -14.252], [-6.002, -0.031, -12.399], [-5.873, -4.146, -12.139], [-2.142, -0.027, -11.92], [-4.041, 2.063, -11.689], [-3.955, -6.207, -11.635], [-4.04, -2.079, -11.62], [-5.988, -5.978, -10.065], [-6.018, -2.079, -9.964], [-2.01, -1.992, -9.981], [-6.009, -0.018, -8.551], [-2.004, 0.03, -8.535], [-6.016, -4.048, -8.494], [-4.012, 0.003, -7.107], [-3.993, -4.013, -7.097], [-0.009, -0.005, -7.083], [-4.008, -2.003, -5.682], [-4.015, 1.996, -5.674], [-4.006, -6.015, -5.674], [-6.015, -2.005, -4.253], [-2.005, -2.005, -4.253], [-6.015, -6.015, -4.253], [-6.015, 0.0, -2.835], [-2.005, 0.0, -2.835], [-6.015, -4.01, -2.835], [-4.01, -4.01, -1.418], [-4.01, 0.0, -1.418], [-4.01, -8.019, -1.418], [-4.01, -2.005, 0.0], [-4.01, 2.005, 0.0], [-4.01, -6.015, 0.0], [-6.015, -2.005, 1.418], [-2.005, -2.005, 1.418], [-6.015, -6.015, 1.418], [-2.005, -4.01, 2.835], [-2.005, 0.0, 2.835], [-6.015, -4.01, 2.835], [-4.01, -4.01, 4.253], [-4.01, 0.0, 4.253], [-4.01, -8.019, 4.253], [-4.016, -2.005, 5.676], [-3.998, 2.005, 5.68], [-4.015, -6.015, 5.677], [-2.001, -2.029, 7.079], [-6.009, -6.004, 7.112], [-6.024, -1.989, 7.094], [-2.02, -0.023, 8.504], [-5.999, -3.986, 8.54], [-2.023, -4.01, 8.523], [-4.007, -0.048, 9.924], [-4.022, -3.941, 10.001], [-4.03, -7.994, 10.273], [-3.89, -1.954, 11.624], [-3.883, 1.759, 11.694], [-4.162, -5.771, 11.779], [-5.947, -0.051, 12.324], [-7.76, -4.138, 13.524], [-5.035, -3.652, 13.732], [-2.041, -1.695, 13.901], [-2.025, 1.483, 13.831], [-4.26, -0.204, 14.495], [-2.926, -5.587, 14.502], [-2.483, -3.394, 16.242], [-3.754, 2.027, 16.132], [-5.136, -4.745, 16.325], [-3.713, -7.239, 16.6], [-2.28, -0.531, 16.58], [-4.999, -1.943, 16.673], [-1.826, 1.594, 18.571], [-3.165, -5.121, 18.58], [-4.45, 0.303, 18.43], [-3.041, -2.231, 18.859], [-5.734, -3.568, 19.038], [-4.357, 3.178, 18.897]]}, "structure_relaxed_in_r2scan": {"lattice_angstrom": [[-4.01, 4.01, 0.0], [-4.01, -8.019, 0.0], [0.136, -3.058, 35.403]], "species": ["Au", "Au", "Au", "Sn", "Au", "Au", "Sn", "Au", "Au", "Au", "Au", "Au", "Ga", "Ga", "Ga", "As", "As", "As", "Ga", "Ga", "Ga", "As", "As", "As", "Ga", "Ga", "Ga", "As", "As", "As", "Ga", "Ga", "Ga", "As", "As", "As", "Ga", "Ga", "Ga", "As", "As", "As", "Ga", "Ga", "Ga", "As", "As", "As", "Ga", "Ga", "Ga", "As", "As", "As", "Ga", "Ga", "Sn", "Au", "Au", "Au", "Sn", "Au", "Sn", "Au", "Au", "Au", "Au", "Au", "Sn", "Au", "Au", "Au", "Au", "Au", "Sn", "Au", "Au", "Au", "Au"], "cartesian_positions_angstrom": [[-6.649, -5.142, -14.723], [-1.174, -2.352, -14.569], [-4.02, -3.794, -14.395], [-1.043, 0.511, -14.352], [-6.514, -2.275, -14.206], [-3.796, -0.915, -14.213], [-5.988, -0.025, -12.474], [-5.884, -4.168, -12.181], [-2.151, 0.008, -11.945], [-4.068, 2.074, -11.582], [-3.941, -6.169, -11.567], [-4.038, -2.068, -11.527], [-5.989, -5.963, -10.047], [-6.014, -2.088, -9.935], [-2.041, -1.971, -9.941], [-6.009, -0.012, -8.549], [-2.003, 0.051, -8.519], [-6.016, -4.048, -8.472], [-4.015, 0.007, -7.106], [-3.99, -4.011, -7.092], [-0.01, -0.001, -7.075], [-4.007, -2.0, -5.678], [-4.017, 2.0, -5.667], [-4.004, -6.011, -5.666], [-6.015, -2.005, -4.253], [-2.005, -2.005, -4.253], [-6.015, -6.015, -4.253], [-6.015, 0.0, -2.835], [-2.005, 0.0, -2.835], [-6.015, -4.01, -2.835], [-4.01, -4.01, -1.418], [-4.01, 0.0, -1.418], [-4.01, -8.019, -1.418], [-4.01, -2.005, 0.0], [-4.01, 2.005, 0.0], [-4.01, -6.015, 0.0], [-6.015, -2.005, 1.418], [-2.005, -2.005, 1.418], [-6.015, -6.015, 1.418], [-2.005, -4.01, 2.835], [-2.005, 0.0, 2.835], [-6.015, -4.01, 2.835], [-4.01, -4.01, 4.253], [-4.01, 0.0, 4.253], [-4.01, -8.019, 4.253], [-4.016, -2.004, 5.67], [-4.004, 2.006, 5.673], [-4.014, -6.017, 5.676], [-2.004, -2.04, 7.08], [-6.015, -6.009, 7.109], [-6.021, -1.992, 7.097], [-2.032, -0.028, 8.488], [-5.988, -3.994, 8.53], [-2.022, -4.012, 8.521], [-4.011, -0.033, 9.929], [-4.016, -3.945, 10.009], [-4.032, -7.993, 10.23], [-3.879, -1.952, 11.618], [-3.867, 1.792, 11.658], [-4.139, -5.796, 11.773], [-5.936, -0.049, 12.342], [-7.723, -4.146, 13.522], [-5.056, -3.615, 13.677], [-2.03, -1.661, 13.836], [-2.043, 1.419, 13.773], [-4.264, -0.234, 14.534], [-2.961, -5.576, 14.516], [-2.458, -3.385, 16.236], [-3.752, 2.034, 16.105], [-5.134, -4.702, 16.259], [-3.714, -7.24, 16.617], [-2.28, -0.551, 16.602], [-5.003, -1.933, 16.7], [-1.787, 1.643, 18.5], [-3.177, -5.118, 18.586], [-4.391, 0.294, 18.446], [-3.073, -2.292, 18.838], [-5.787, -3.558, 19.017], [-4.367, 3.158, 18.862]]}}, {"contact_face": "(11-23)", "contact_strains_percent": [2.7, -3.5], "area_angstrom2": 48.2, "formula": "As21Au28Ga23Sn6", "electron_barrier_eV": 0.79, "hole_barrier_eV": 0.44, "interface_energy_J_per_m2": 0.44, "k_mesh": [6, 4, 1], "largest_force_eV_per_angstrom": 0.064, "relaxation_settled": true, "thickest_mixed_layer_angstrom": 0.0, "contact_atoms": 34, "contact_atoms_over_3.6_angstrom_from_the_semiconductors": 23, "structure_from_the_learned_potential": {"lattice_angstrom": [[4.01, 4.01, 0.0], [-8.019, 4.01, 0.0], [-2.032, 0.829, 35.019]], "species": ["Sn", "Au", "Au", "Au", "Au", "Au", "Sn", "Au", "Au", "Au", "Au", "Ga", "Ga", "Ga", "As", "As", "As", "Ga", "Ga", "Ga", "As", "As", "As", "Ga", "Ga", "Ga", "As", "As", "As", "Ga", "Ga", "Ga", "As", "As", "As", "Ga", "Ga", "Ga", "As", "As", "As", "Ga", "Ga", "Ga", "As", "As", "As", "Ga", "Ga", "Ga", "As", "As", "As", "Ga", "Ga", "Sn", "Au", "Au", "Au", "Au", "Au", "Au", "Au", "Sn", "Au", "Au", "Au", "Sn", "Au", "Au", "Au", "Au", "Au", "Sn", "Au", "Au", "Au", "Au"], "cartesian_positions_angstrom": [[-6.295, 5.113, -14.523], [0.442, 3.599, -14.274], [-0.987, 6.24, -14.27], [-3.555, 4.874, -14.22], [-2.089, 2.182, -14.02], [-6.528, 3.664, -12.217], [2.422, 3.932, -12.314], [-1.665, 4.267, -12.196], [0.067, 2.134, -11.596], [-3.891, 2.42, -11.603], [-4.213, 5.486, -11.543], [-1.973, 5.994, -10.1], [-1.985, 2.059, -9.984], [1.938, 1.943, -9.89], [2.019, 4.02, -8.536], [-6.04, 3.934, -8.509], [-1.982, 4.044, -8.525], [-4.004, 4.006, -7.11], [3.995, 3.994, -7.077], [0.017, 4.025, -7.097], [-4.016, 6.0, -5.67], [0.002, 2.007, -5.682], [-4.003, 2.01, -5.674], [-2.005, 2.005, -4.253], [-2.005, 6.015, -4.253], [-6.015, 6.015, -4.253], [-2.005, 4.01, -2.835], [-6.015, 4.01, -2.835], [2.005, 4.01, -2.835], [0.0, 0.0, -1.418], [0.0, 4.01, -1.418], [-4.01, 4.01, -1.418], [0.0, 2.005, 0.0], [0.0, 6.015, 0.0], [-4.01, 6.015, 0.0], [-2.005, 6.015, 1.418], [2.005, 2.005, 1.418], [-2.005, 2.005, 1.418], [-6.015, 4.01, 2.835], [2.005, 4.01, 2.835], [-2.005, 4.01, 2.835], [0.0, 4.01, 4.253], [-4.01, 4.01, 4.253], [0.0, 0.0, 4.253], [-0.01, 6.006, 5.682], [-3.993, 6.019, 5.669], [-0.015, 2.006, 5.679], [2.015, 2.025, 7.053], [-2.009, 5.989, 7.121], [-2.022, 2.022, 7.111], [-5.928, 4.04, 8.454], [1.933, 4.006, 8.516], [-2.022, 3.988, 8.589], [-0.02, 4.025, 10.03], [-4.022, 3.919, 10.064], [-7.981, 4.068, 10.123], [-0.294, 5.902, 11.631], [0.135, 2.188, 11.722], [-3.331, 5.975, 11.674], [-5.636, 4.368, 12.179], [2.474, 3.065, 13.07], [-2.005, 1.715, 13.535], [-0.24, 3.968, 13.798], [-3.27, 4.057, 13.752], [0.554, 0.666, 14.233], [-1.812, 6.359, 14.24], [0.374, 5.762, 16.037], [1.697, 3.076, 15.845], [-4.943, 4.491, 15.951], [-3.51, 6.959, 16.515], [-0.837, 1.613, 16.476], [-2.07, 4.282, 16.41], [-6.616, 5.161, 18.195], [-1.308, 6.478, 18.426], [0.104, 3.836, 18.292], [-2.461, 2.356, 18.687], [-3.761, 5.022, 18.7], [2.862, 3.753, 18.89]]}, "structure_relaxed_in_r2scan": {"lattice_angstrom": [[4.01, 4.01, 0.0], [-8.019, 4.01, 0.0], [-2.038, 0.759, 34.965]], "species": ["Sn", "Au", "Au", "Au", "Au", "Au", "Sn", "Au", "Au", "Au", "Au", "Ga", "Ga", "Ga", "As", "As", "As", "Ga", "Ga", "Ga", "As", "As", "As", "Ga", "Ga", "Ga", "As", "As", "As", "Ga", "Ga", "Ga", "As", "As", "As", "Ga", "Ga", "Ga", "As", "As", "As", "Ga", "Ga", "Ga", "As", "As", "As", "Ga", "Ga", "Ga", "As", "As", "As", "Ga", "Ga", "Sn", "Au", "Au", "Au", "Au", "Au", "Au", "Au", "Sn", "Au", "Au", "Au", "Sn", "Au", "Au", "Au", "Au", "Au", "Sn", "Au", "Au", "Au", "Au"], "cartesian_positions_angstrom": [[-6.316, 5.166, -14.552], [0.394, 3.604, -14.203], [-1.006, 6.223, -14.208], [-3.604, 4.879, -14.169], [-2.138, 2.171, -13.993], [-6.541, 3.711, -12.285], [2.537, 3.848, -12.398], [-1.665, 4.252, -12.199], [0.018, 2.121, -11.524], [-3.908, 2.418, -11.536], [-4.154, 5.486, -11.464], [-1.961, 5.983, -10.067], [-2.0, 2.052, -9.94], [1.927, 1.97, -9.9], [2.01, 4.019, -8.519], [-6.03, 3.948, -8.529], [-1.982, 4.043, -8.504], [-4.01, 4.009, -7.108], [4.003, 3.996, -7.09], [0.017, 4.02, -7.082], [-4.016, 6.006, -5.67], [0.004, 2.002, -5.674], [-4.005, 2.013, -5.668], [-2.005, 2.005, -4.253], [-2.005, 6.015, -4.253], [-6.015, 6.015, -4.253], [-2.005, 4.01, -2.835], [-6.015, 4.01, -2.835], [2.005, 4.01, -2.835], [0.0, 0.0, -1.418], [0.0, 4.01, -1.418], [-4.01, 4.01, -1.418], [0.0, 2.005, 0.0], [0.0, 6.015, 0.0], [-4.01, 6.015, 0.0], [-2.005, 6.015, 1.418], [2.005, 2.005, 1.418], [-2.005, 2.005, 1.418], [-6.015, 4.01, 2.835], [2.005, 4.01, 2.835], [-2.005, 4.01, 2.835], [0.0, 4.01, 4.253], [-4.01, 4.01, 4.253], [0.0, 0.0, 4.253], [0.001, 6.006, 5.675], [-3.987, 6.025, 5.66], [-0.011, 2.012, 5.675], [2.024, 2.04, 7.046], [-1.999, 5.99, 7.108], [-2.015, 2.031, 7.113], [-5.903, 4.047, 8.42], [1.948, 4.016, 8.51], [-2.023, 4.007, 8.582], [-0.018, 3.992, 10.014], [-4.031, 3.922, 10.049], [-7.937, 4.082, 10.075], [-0.218, 5.905, 11.588], [0.166, 2.162, 11.695], [-3.389, 5.999, 11.663], [-5.605, 4.297, 12.204], [2.456, 2.966, 13.219], [-1.987, 1.659, 13.523], [-0.28, 3.991, 13.724], [-3.208, 4.047, 13.733], [0.57, 0.66, 14.225], [-1.829, 6.353, 14.3], [0.379, 5.705, 16.003], [1.651, 3.088, 15.9], [-4.915, 4.452, 15.945], [-3.576, 6.994, 16.528], [-0.85, 1.653, 16.461], [-2.091, 4.292, 16.413], [-6.636, 5.183, 18.16], [-1.367, 6.485, 18.4], [0.061, 3.877, 18.348], [-2.52, 2.39, 18.636], [-3.808, 5.039, 18.671], [2.823, 3.741, 18.925]]}}], "notes_on_the_results": {"notes": ["the search could add or remove atoms at the chemical potentials given, as if from a reservoir, and the interface energy includes what that gained; had the two crystals been their only source, with pure elements left over, the same cells would give 0.58 J/m², or less if those elements reacted in turn", "the calculated gap is 0.2 to 0.4 eV narrower than the measured one"]}, "run_times": ["structure search with the learned potential PET-MAD, 2 runs (78 to 79 atoms): 384 to 466 s each on 16 vCPUs (AMD EPYC).", "r²SCAN relaxation in our DFT code, 2 runs (78 to 79 atoms): 85 to 96 s each on 16 vCPUs (AMD EPYC).", "r²SCAN single point in our DFT code (79 atoms): 474 s on 16 vCPUs (AMD EPYC).", "r²SCAN single point in our DFT code (78 atoms): 177 s on 16 vCPUs (AMD EPYC)."]}